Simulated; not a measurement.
{"formula": "Cs2RbScF6", "space_group": "I4/m", "property": "relaxed structure and formation energy", "method": {"name": "r²SCAN", "program": "dft", "known_error": "On oxides and halides in our tests, it missed measured formation enthalpies by 0.07 eV per atom and volumes by 1% on average. Its competing phases and elements may have used any of our builds. Put on one zero, their energies agreed within 0.13 meV per atom in nine of ten, but about one magnetic run in fifty ended in another state."}, "notes": ["A learned potential took the relaxation's first steps, and DFT finished it. No distortion of lower symmetry was looked for, except any that an order of spins or orbitals brings, so the crystal may be unstable against one.", "The hull is built from a list of measured and predicted phases of these elements, in the same method. Most of those were relaxed by a learned potential and then loosely by DFT, which in a few left the potential's cell as it was.", "In our tests the cohesive energies of 22 transition metals missed by 0.4 eV per atom on average, and a compound carries its elements' errors in proportion.", "A label such as F1 counts that element's sites, in the structure's order.", "The formation energy is relative to bcc Cs, bcc Rb, hcp Sc (ferromagnetic in r²SCAN, unlike the real metal; the moments lower that metal by about 40 meV per Sc atom) and F₂ molecules.", "The gap of a halide in r²SCAN is typically 25 to 35% too narrow, by our tests."], "structure": {"cell": {"a": 6.595, "c": 9.444}, "sites": [["Cs", "4d", 0, 0.5, 0.25], ["Rb", "2a", 0, 0, 0], ["Sc", "2b", 0, 0, 0.5], ["F", "4e", 0, 0, 0.2857], ["F", "8h", 0.2501, 0.3228, 0]], "relaxed_in": "r²SCAN", "before_relaxation": {"source": "a calculated one from the Alexandria database", "space_group": "I4/m", "cell": {"a": 6.69, "c": 9.608}, "sites": [["Cs", "4d", 0, 0.5, 0.25], ["Rb", "2a", 0, 0, 0], ["Sc", "2b", 0, 0, 0.5], ["F", "4e", 0, 0, 0.2869], ["F", "8h", 0.2438, 0.3326, 0]]}}, "values": {"formation_energy_eV_per_atom": -3.569, "energy_above_hull_meV_per_atom": 0, "cohesive_energy_eV_per_atom": 4.71, "band_gap_eV": 7.6, "gap_is_direct": false, "least_direct_gap_eV": 7.65, "density_g_per_cm3": 4.12, "volume_Å3_per_atom": 20.54, "magnetic_order": "none", "dimensions_of_bonding": 3, "is_polar": false, "nearest_neighbours_Å": {"Sc–F": 2.02, "Rb–F": 2.69, "Cs–F": 3.11}, "neighbours": {"Cs": "12 F (4 at 3.11, 4 at 3.31 and 4 at 3.58 Å) [distorted CsF₁₂ cuboctahedron]", "Rb": "6 F (4 at 2.69 and 2 at 2.70 Å) [RbF₆ octahedron]", "Sc": "6 F at 2.02 Å [ScF₆ octahedron]", "F1": "1 Sc at 2.02 Å, 1 Rb at 2.70 Å and 4 Cs at 3.31 Å", "F2": "1 Sc at 2.02 Å, 1 Rb at 2.69 Å and 4 Cs (2 at 3.11 and 2 at 3.58 Å)"}, "lowest_mixture_of_other_formulas": [{"formula": "Cs3ScF6", "space_group": "P4/mnc", "share_of_atoms": 0.667, "formation_energy_eV_per_atom": -3.546, "structure_is_from": "the Materials Project"}, {"formula": "Rb3ScF6", "space_group": "P2_1/c", "share_of_atoms": 0.333, "formation_energy_eV_per_atom": -3.546, "structure_is_by_analogy": true}], "energy_above_that_mixture_meV_per_atom": -23}, "notes_on_the_results": {"notes": ["Another structure of this formula, one from the Materials Project in space group Fm-3m, lies 2 meV per atom above the crystal, which counts as a tie, and has nearly the same volume.", "No moments survive from a start with parallel spins.", "The band gap is indirect, from a point near k = (0.19, 0.05, 1) to Γ. The least direct gap lies at Γ. Here k is in the reciprocal axes of the conventional cell."]}, "run_times": {"relaxation_and_ground_state": ["The learned potential PET-MAD, first guess at the structure, which DFT may not use (10 atoms): 11 s on 4 vCPUs (AMD EPYC).", "r²SCAN single point, 2 runs (10 atoms): 10 s (4×4×4 k-mesh, spin-polarised) and 12 s (200 k-points) on 4 vCPUs (Intel Xeon).", "r²SCAN relaxation (10 atoms, 4×4×4 k-mesh, 5 steps): 14 s on 4 vCPUs (Intel Xeon).", "r²SCAN single point with band energies, 2 runs (10 atoms, 4×4×4 k-mesh): 9 s (bands at 13 k-points) and 16 s (bands at 63 k-points) on 4 vCPUs (Intel Xeon).", "Together these used 4.8 vCPU-minutes."]}}